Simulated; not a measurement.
{"formula": "NaAlGe2O6", "space_group": "C2/c", "property": "orbital make-up of the electronic states", "method": {"name": "r²SCAN, with Löwdin's projections of the states", "program": "our DFT code", "known_error": "In our tests on 61 crystals, our DFT code and VASP agreed within 0.05 eV on a centre and 1 point on a share nine times in ten, but another choice of orbitals often changes a share by 10 to 60% of itself, and typically moves a centre by 0.1 eV, or by 0.3 for an early metal's d and 0.7 for a metal's p."}, "notes": ["Our DFT code projects the states on free atoms' orbitals, made orthogonal by Löwdin's method, and our own script averages over energy, so counts and shares are approximate.", "A shell's centre is the mean energy of the middle 80% of its filled states, over all its element's atoms, and its marks are the means around their 10% and 90% points. Its count includes its share of the bonds, so a formally empty shell has one too.", "What a shell has below the lowest energy that is counted, as in the 2s bands of N, O and F, is left out, so its count can be short.", "Energies are from the valence-band top, and states are counted down to −12 eV, or −17 for Ge 4s. A shell may have gaps between its marks, so its centre is a mean and needn't be a level. Weight in a distant band can pull a mark far out, and the centre too.", "The shares of the highest filled and the lowest empty state are means over any states that are degenerate with them. Those within 0.3 eV can differ, since a flatter band nearby can outweigh that state.", "The remaining notes are on the crystal's structure and ground state.", "The gap in r²SCAN is typically 20 to 30% too narrow, by our tests."], "caution": "Some of these results are doubtful; see the notes after them.", "structure": {"cell": {"a": 9.905, "b": 10.255, "c": 5.511, "beta": 111.97}, "sites": [["Na", "4e", 0, 0.107, 0.25], ["Al", "4e", 0, 0.7963, 0.25], ["Ge", "8f", 0.1879, 0.417, 0.1885], ["O", "8f", 0.0977, 0.2756, 0.0505], ["O", "8f", 0.1228, 0.0968, 0.6877], ["O", "8f", 0.142, 0.4542, 0.4606]], "relaxed_in": "r²SCAN", "starting_structure": "a calculated one from the Alexandria database"}, "values": {"filled_shells": {"Al 3p": {"electrons_per_atom": 0.7, "centre_eV": -2.91, "lower_mark_eV": -5.1, "upper_mark_eV": -1.1}, "Ge 4s": {"electrons_per_atom": 0.5, "centre_eV": -7.14, "lower_mark_eV": -8.2, "upper_mark_eV": -5.1}, "Ge 4p": {"electrons_per_atom": 1.0, "centre_eV": -3.8, "lower_mark_eV": -5.4, "upper_mark_eV": -1.8}, "O 2p": {"electrons_per_atom": 5.1, "centre_eV": -1.94, "lower_mark_eV": -5.3, "upper_mark_eV": -0.3}}, "shares_within_0.3_eV_of_the_valence_band_top_percent": {"O 2p": 98, "the rest": 2}, "shares_within_0.3_eV_of_the_conduction_band_bottom_percent": {"Ge 4s": 28, "O 2p": 11, "Ge 4p": 2, "Al 3p": 1, "the rest": 58}, "shares_of_the_highest_filled_state_percent": {"O 2p": 99, "the rest": 1}, "shares_of_the_lowest_empty_state_percent": {"Ge 4s": 27, "O 2p": 8, "Ge 4p": 1, "Al 3p": 1, "the rest": 63}}, "ground_state": {"method": "r²SCAN", "program": "our DFT code", "energy_above_hull_meV_per_atom": 27, "magnetic_order": "none"}, "notes_on_the_results": {"notes": ["The rest of the states lies in shells that aren't named, such as most elements' outer s, or in no orbital, as between the atoms. At the conduction-band bottom it is so large that the named shells are a poor description. Most metals' empty p shells aren't projected on, so their neighbours' counts and shares take in part of that weight.", "The remaining notes are on the crystal's structure and ground state.", "Another structure of this formula, one from our own calculations in space group C2/c too but with its atoms arranged differently, lies 27 meV per atom below the crystal."]}, "run_times": {"this_property": ["Our DFT code, r²SCAN single point with density of states (20 atoms, 80 k-points, 704-point k-mesh for the density of states): 28 s on 16 vCPUs (AMD EPYC)."]}}